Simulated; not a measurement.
{"formula": "MgZn4In", "space_group": "F-43m", "property": "Bader charges", "method": {"name": "r²SCAN, with Bader's analysis of the density", "program": "our DFT code", "known_error": "In our tests on over 100 crystals, our DFT code's and VASP's mean charges of an element differed by 0.01 e in the median, and by about 0.3 e at most, in perchlorates, where our DFT code's match a calculation with all the electrons."}, "notes": ["A Bader charge is not an oxidation state: in a salt it's usually smaller, and in an alloy it also counts how the atoms share the space.", "Our own script averages the atoms' charges, and gives any maximum of the density on a bond between two like atoms of a non-metal or metalloid to those atoms.", "Electrons between the atoms, as in an electride, count as an atom's unless the density has a maximum there."], "values": {"mean_charges_e": {"Mg": 1.55, "Zn": -0.36, "In": -0.13}, "mean_basin_volumes_Å3": {"Mg": 6.8, "Zn": 17.8, "In": 23.9}}, "structure": {"cell": {"a": 7.419}, "sites": [["Mg", "4a", 0, 0, 0], ["Zn", "16e", 0.6259, 0.6259, 0.6259], ["In", "4c", 0.25, 0.25, 0.25]], "relaxed_in": "r²SCAN", "starting_structure": "a calculated one from the Alexandria database"}, "ground_state": {"method": "r²SCAN", "program": "our DFT code", "energy_above_hull_meV_per_atom": 74, "magnetic_order": "none"}, "run_times": {"this_property": ["Our DFT code, r²SCAN single point with Bader charges (6 atoms, 1,024 k-points): 13 s on 4 vCPUs (AMD EPYC)."]}}